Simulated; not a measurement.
{"formula": "CsTl2MoBr6", "space_group": "P2_1/c", "property": "magnetic ground state among collinear orders", "method": {"name": "r²SCAN+U+rVV10 (U = 2.7 eV on Mo)", "program": "dft", "known_error": "On oxides and halides with a U in our tests, it told rightly whether a magnet has a net moment or is an antiferromagnet in 158 of 184, missed measured ordered moments by 0.3 μB on average, and gave an order to 10 of 11 that really have none. Its competing phases and elements may have used any of our builds. Put on one zero, their energies agreed within 0.13 meV per atom in nine of ten, but about one magnetic run in fifty ended in another state."}, "notes": ["The moments are spins alone, and a site's is that within a sphere whose radius is about 0.4 of its atom's shortest bond. That holds only a third to three quarters of a 4d or 5d ion's spin.", "The values with spin–orbit coupling rest on a further run, with no atom moved and the spins started along c. All the others leave it out."], "caution": "Some of these results are doubtful; see the notes after them.", "values": {"magnetic_order": "ferromagnetic", "kind_of_order_is_decided_in_this_method": false, "net_moment_μB_per_formula_unit": 3.0, "magnetisation_T": 0.1, "site_moments_μB": {"Mo": 2.32}, "with_spin_orbit": {"sizes_of_spin_moments_μB": {"Mo": 2.31}, "net_spin_moment_μB_per_formula_unit": 3.0}, "without_it_on_the_same_k_points": {"sizes_of_spin_moments_μB": {"Mo": 2.32}, "net_spin_moment_μB_per_formula_unit": 3.0}, "list_of_orders": [{"order": "parallel spins", "energy_meV_per_magnetic_atom": 0}, {"order": "spins opposed in all of the Mo–Mo pairs at 7.36 Å and none at 7.57 Å", "energy_meV_per_magnetic_atom": 0.4}, {"order": "spins opposed in none of the Mo–Mo pairs at 7.36 Å and half at 7.57 Å", "energy_meV_per_magnetic_atom": 0.7}, {"order": "spins opposed in half of the Mo–Mo pairs at 7.36 Å and 3/4 at 7.57 Å", "energy_meV_per_magnetic_atom": 1.1}]}, "structure": {"cell": {"a": 7.359, "b": 8.931, "c": 12.223, "beta": 120.07}, "sites": [["Cs", "2a", 0, 0, 0], ["Tl", "4e", 0.2028, 0.0732, 0.7416], ["Mo", "2d", 0.5, 0, 0.5], ["Br", "4e", 0.1678, 0.1467, 0.4682], ["Br", "4e", 0.2615, 0.7348, 0.8865], ["Br", "4e", 0.4463, 0.1075, 0.2861]], "relaxed_in": "r²SCAN+U+rVV10 (U = 2.7 eV on Mo)", "starting_structure": "a calculated one from the Alexandria database"}, "ground_state": {"method": "r²SCAN+U+rVV10", "program": "dft", "energy_above_hull_meV_per_atom": 41}, "notes_on_the_results": {"notes": ["By their coarse meshes of k-points, the list's energies can be several meV off.", "The magnetic order is undecided, since the lowest states are too close to rank with confidence. One of them has opposed spins and no net moment, and the values are for another. The spins lie 7.4 Å or more apart and hardly couple, so they would be paramagnetic at all but the lowest temperatures.", "This is the lowest state found from 13 collinear starts. The list's distances and energies, per Mo, are from rougher runs with fewer k-points, on the structure relaxed from parallel spins. With the full k-points, and relaxed only where that promised a gain, the best other state lies 0.4 meV per Mo higher. The gap depends on the order: in r²SCAN+U+rVV10 and on the same k-points, another state, with opposed spins and no net moment, has a gap that is 0.26 eV wider. The list leaves out further states, from +1.1 up.", "The gap in r²SCAN+U+rVV10 may be too narrow, but a U on Mo or W can also open a gap in a crystal that is really a metal."]}}